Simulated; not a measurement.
{"molecule": "AlMe2(OH2)", "what": "The cross section and rate for the ionisation of aquadimethylaluminium by electrons, with its polarisability, in the gas", "formula": "C2H8AlO", "ligands": {"Me": "methyl", "OH2": "aqua"}, "about": "Each species is calculated as one molecule in vacuum, in its lowest form found. Molecules are chosen to fill series, and some have never been made.", "series": ["The ions of MMe2(OH2), in the gas", "The ions of Al(OH2)X2, in the gas", "The ions of AlMe2L (L neutral), in the gas", "The ions of AlMeₙ(OH2), in the gas"], "method": {"structure": "The lowest form found of the neutral, a doublet, from starts that the learned potential OrbMol-v2 proposed. It was relaxed in ωB97X-D3(BJ), in PySCF.", "cross_section": "The binary-encounter-Bethe (BEB) model of Kim and Rudd (Phys. Rev. A 50, 3954), a formula with no fitted constant, on the binding and kinetic energies of Hartree–Fock orbitals from PySCF 2.15.1. Those are in def2-TZVP. The level with the largest share (97%) of the orbital that ωB97X-D3(BJ)'s ion lacks is moved to ωB97M-V's vertical ionisation energy, as is any that lies above that, and the others keep Hartree–Fock's energies, which are often too deep. The rates depend strongly on those levels, so they're rougher than the peak. It's the total over all the ions that a collision gives, but leaves out excitation followed by autoionisation. Orbitals of like energies are listed together. Atoms beyond Ne have that basis uncontracted, and SBKJC core potentials, after Huo and Kim (Chem. Phys. Lett. 319, 576). Ionisation from those cores is left out.", "on_G₀W₀'s_levels": "The same sum, on ωB97X-D3(BJ)'s orbitals in that basis, with their binding energies from PySCF's G₀W₀ (density-fitted, by analytic continuation), and with no level moved. Each estimates a band of the photoelectron spectrum, without spin–orbit coupling, though beyond about 20 eV a real band often breaks up into satellites. Levels that DFT puts deeper than 40 eV only keep DFT's energies, and are marked so. A level's make-up is Löwdin's, in the free atoms' orbitals. Each spin has levels of its own, which only roughly stand for the ion's multiplets.", "dipole_and_polarisability": "ωB97M-V without its VV10 term, in PySCF, with all electrons in x2c-TZVPPall and diffuse functions. The polarisability is the electronic part alone, from the dipole in small static fields."}, "checks_against_measurements": ["On 13 measured peak cross sections of main-group molecules (etchants, CO2 and halides of Si, Ga, Ge and Sn), BEB on Hartree–Fock's levels is off by a mean of 1.54 Å² (20.6%), and it misses the limits that were set beforehand (20% in values, 50% in their differences, and 85% of those with the right sign). Its mean signed error is -9.8%, and its largest is 3.71 Å². Its differences between related molecules are 38% off, and 10 of the 11 that are clearly not zero have the right sign. On those 13, BEB on G₀W₀'s levels is off by 22.7%, and misses the limits too. On 7 more (alcohols, oxides of nitrogen and C2H2), which are too few to judge, the two are off by 12.5% and 20.6%, or 16.1% and 19.5% with a rough value for SiMe4.", "The rates, and the cross sections away from the peak, aren't checked.", "On 240 measured photoelectron bands up to 20 eV, of 50 small closed-shell molecules with no metal (matched in order), G₀W₀ is off by a mean of 0.24 eV (1.6%) and at most 1.0 eV, which passes the limit of 3% that was set beforehand. On 58 measured first bands of closed shells, many with heavy atoms, G₀W₀ is off by a mean of 0.15 eV (1.3%) and at most 0.5 eV, which passes the limit of 3% that was set beforehand. Radicals' aren't checked.", "On 16 measured polarisabilities (of hydrides, halides, three metallocenes and OsO4), ωB97M-V is off by a mean of 0.31 Å³ (3.6%), which passes the limit of 6% that was set beforehand, as do its trends. It had no case like this one, so this counts as unchecked."], "vertical_ionisation_energy_eV": {"ωB97M-V": 5.91, "PBE0-D3(BJ)": 6.13, "r²SCAN-D4": 6.16, "B2GP-PLYP-D3(BJ)": 6.04, "CCSD(T)": 6.09}, "Hartree–Fock_orbitals_[binding_eV,kinetic_eV,electrons]": [[6.6, 14.2, 1, "moved to the ionisation energy"], [9.9, 26.9, 1], [10.3, 27.4, 1], [12.0, 24.0, 1], [12.6, 23.9, 1], [13.9, 25.2, 5], [14.2, 24.4, 3], [16.9, 59.2, 2], [19.1, 54.1, 2], [22.0, 49.3, 2], [24.2, 32.0, 3], [24.6, 31.3, 1], [39.3, 71.6, 2], [303.8, 435.9, 4], [562.0, 794.4, 2]], "BEB_cross_section_Å²": {"8 eV": 0.791, "10 eV": 1.42, "12 eV": 2.14, "15 eV": 3.51, "20 eV": 6.17, "30 eV": 9.67, "50 eV": 12.2, "70 eV": 12.4, "100 eV": 11.8, "200 eV": 9.01, "500 eV": 5.17, "1000 eV": 3.11}, "its_peak": {"eV": 64, "Å²": 12.4}, "BEB_rate_coefficient_for_Maxwellian_electrons_m³_per_s": {"kT = 2 eV": {"value": 1.8e-15, "with_the_methods'_highest_and_lowest_ionisation_energies": [1.5e-15, 1.8e-15]}, "kT = 3 eV": {"value": 7.3e-15, "with_the_methods'_highest_and_lowest_ionisation_energies": [6.5e-15, 7.3e-15]}, "kT = 5 eV": {"value": 2.9e-14, "with_the_methods'_highest_and_lowest_ionisation_energies": [2.7e-14, 2.9e-14]}, "kT = 10 eV": {"value": 1.1e-13, "with_the_methods'_highest_and_lowest_ionisation_energies": [1.1e-13, 1.1e-13]}}, "on_G₀W₀'s_levels": {"G₀W₀_levels_[binding_eV,kinetic_eV,electrons,make-up]": [[6.3, 15.5, 1, "53% Al 3p, 24% Al 3s"], [9.4, 27.6, 1, "76% C 2p"], [9.7, 28.1, 1, "77% C 2p"], [11.3, 25.7, 1, "64% C 2p"], [11.8, 26.3, 1, "59% C 2p, 21% Al 3s"], [13.2, 25.8, 5, "58% C 2p, 38% H 1s"], [13.5, 24.9, 3, "58% C 2p, 37% H 1s"], [15.1, 58.2, 2, "90% O 2p"], [17.5, 54.0, 2, "77% O 2p"], [20.9, 50.2, 2, "69% O 2p, 28% H 1s"], [21.4, 32.6, 4, "50% C 2s, 39% H 1s"], [34.5, 72.0, 2, "70% O 2s, 24% H 1s"], [278.0, 435.5, 4, "99% C 1s", "DFT's"], [525.4, 793.8, 2, "100% O 1s", "DFT's"]], "BEB_cross_section_Å²": {"8 eV": 0.517, "10 eV": 1.13, "12 eV": 1.92, "15 eV": 3.6, "20 eV": 6.55, "30 eV": 10.4, "50 eV": 13.1, "70 eV": 13.3, "100 eV": 12.6, "200 eV": 9.66, "500 eV": 5.53, "1000 eV": 3.32}, "its_peak": {"eV": 64, "Å²": 13.4}, "BEB_rate_coefficient_for_Maxwellian_electrons_m³_per_s": {"kT = 2 eV": 1.4e-15, "kT = 3 eV": 6.5e-15, "kT = 5 eV": 2.8e-14, "kT = 10 eV": 1.1e-13}, "agreement": "Its first level, at 6.33 eV, is 7% above ωB97M-V's vertical ionisation energy. Its peak is 8% above that on Hartree–Fock's levels, and its rate at kT = 3 eV is 11% below theirs."}, "in_ωB97M-V": {"dipole_moment_D": 3.82, "mean_polarisability_Å³": 13.6}, "atoms_in_ωB97X-D3(BJ)_Å": "Al 0.000 0.000 0.000; C 0.275 1.797 0.796; H -0.512 2.486 0.470; H 1.229 2.229 0.465; H 0.260 1.806 1.891; C 0.337 -0.207 -1.936; H -0.484 0.221 -2.522; H 0.440 -1.251 -2.248; H 1.255 0.321 -2.222; O 1.779 -0.783 0.766; H 2.014 -0.321 1.581; H 1.717 -1.722 0.975", "run_times": ["ωB97X-D3(BJ) relaxations of a neutral species, with its vibrations, and its single points in four functionals and with spin–orbit coupling, and its ions at that structure, its Hartree–Fock orbitals and its dipole in small fields, in PySCF (12 atoms): 669 s on 4 vCPUs (Intel Xeon).", "ωB97X-D3(BJ) single points of a neutral and its cation, with the neutral's Hartree–Fock orbitals and G0W0 levels, in PySCF (12 atoms): 63 s on 4 vCPUs (Intel Xeon)."]}